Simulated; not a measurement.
{"formula": "Ca3In2Sn4", "space_group": "C2/m", "property": "band gap", "method": {"name": "HSE06, without phonons or spin–orbit coupling, but for the values that name the coupling", "program": "dft", "known_error": "In our tests HSE06 closed several narrow gaps, of up to 0.3 eV, and an optical one of 0.75 eV. A zero can also be false where the real crystal has a lower symmetry."}, "structure": {"cell": {"a": 13.016, "b": 4.501, "c": 9.708, "beta": 112.66}, "sites": [["Ca", "2a", 0, 0, 0], ["Ca", "4i", 0.3807, 0, 0.3125], ["In", "4i", 0.2987, 0, 0.6555], ["Sn", "4i", 0.0776, 0, 0.3859], ["Sn", "4i", 0.3046, 0, 0.9602]], "relaxed_in": "r²SCAN", "starting_structure": "a guess, made by putting other elements into a structure that a learned potential had relaxed, and scaling its cell"}, "values": {"band_gap_eV": 0.0, "band_gap_with_spin_orbit_eV": 0.0}, "ground_state": {"method": "r²SCAN", "program": "dft", "energy_above_hull_meV_per_atom": 70, "band_gap_eV": 0.0, "band_gap_with_spin_orbit_eV": 0.0, "magnetic_order": "none"}, "notes_on_the_results": {"notes": ["The valence and conduction bands overlap, by at least 0.61 eV.", "When HSE06 is made self-consistent with spin–orbit coupling, any gap is still under 0.05 eV."]}, "run_times": {"this_property": ["HSE06 single point with band energies (9 atoms, 72 k-points, bands at 9 k-points): 26 s on 16 vCPUs (AMD EPYC).", "HSE06+SOC single point with band energies (9 atoms, 72 k-points, bands at 3 k-points): 2.6 min on 32 vCPUs (AMD EPYC).", "Together these used 89 vCPU-minutes."]}}